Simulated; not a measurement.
{"formula": "Y2Si2O7", "space_group": "P2_1/c", "property": "a calculation that gave no result", "of": {"calculation": "a search for hops corrected by DFT", "settings": {"ion": "Y", "by": "interstitial", "directions": 1}}, "method": {"name": "a search for hops corrected by DFT, for the crystal as relaxed in r²SCAN", "program": "UPET 0.3.1, and the DFT code"}, "notes": ["The remaining notes are on the crystal's structure and ground state.", "The gap in r²SCAN is typically 20 to 30% too narrow, by our tests."], "structure": {"cell": {"a": 4.701, "b": 10.852, "c": 5.595, "beta": 96.09}, "sites": [["Y", "4e", 0.388, 0.1507, 0.5927], ["Si", "4e", 0.1405, 0.6118, 0.3566], ["O", "2a", 0, 0, 0], ["O", "4e", 0.1178, 0.2019, 0.2512], ["O", "4e", 0.2946, 0.5513, 0.135], ["O", "4e", 0.3771, 0.6823, 0.5399]], "relaxed_in": "r²SCAN", "starting_structure": "a calculated one from the Materials Project"}, "ground_state": {"method": "r²SCAN", "program": "dft", "energy_above_hull_meV_per_atom": 0, "magnetic_order": "none"}, "notes_on_the_results": {"notes": ["No barrier is given for interstitial Y, since DFT didn't settle the saddle in 10 steps from the learned potential's structure. The search ran in the learned potential PET-MAD, in a supercell of 88 atoms that repeats every 10.4 Å, with the crystal's lattice held. The interstitial is made by adding Y³⁺, against a uniform background charge. A real interstitial may take a lower charge than that. As the potential relaxes it in this supercell, without DFT, the interstitial is at (0.86, 0.37, 0.11), with 6 O at 2.26 to 2.52 Å, 1 more O at 2.71 Å, 4 Si at 2.94 to 3.15 Å and 2 Y at 2.94 to 3.07 Å. Energies are counted from the interstitial's lowest form, and the potential's values, in the same supercell, are in brackets. Those values, all of the potential's other figures below and the lengths of the hops come from structures that the potential relaxed and DFT didn't. The hop calculated in r²SCAN is one in which 2 atoms move together, by 2.50 and 2.23 Å, with its saddle at 0.71 eV (0.24). DFT's steps broke off before they had settled the saddle at 0.71 eV, so that energy is only the last step's, and is no result. The potential's own energies, on structures that it relaxed and DFT didn't, give 0.24 eV in this supercell. Taken as they stand, DFT's give a path along a at 0.71 eV. That figure comes from a run that broke down, so it is no result. In the supercell the potential has 0.24 eV for the saddle that limits its own easiest path, and on the same structures, with no atom moved, a second potential, PET-OMat, has 0.04 eV."]}, "run_times": {"this_calculation": ["The learned potential PET-MAD, relaxations and nudged elastic bands for an interstitial's hops, then single points of the smaller cell in PET-OMat (89 atoms, at least 10 paths, minima and saddles relaxed again with 265 atoms): 4.7 h on 16 vCPUs (AMD EPYC).", "The learned potential PET-MAD, finite-difference Hessian to precondition DFT's steps, 2 runs (89 atoms): 2.5 min each on 4 vCPUs (AMD EPYC).", "r²SCAN single point, 16 runs (89 atoms, 1 k-point, charged cell): 21 to 27 s each on 4 vCPUs (AMD EPYC), summing to 6.3 min.", "Together these used 76 vCPU-hours."]}}